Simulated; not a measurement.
{"material": "amorphous In₅₆Al₁₈Sn₁₅Si₁₁ oxide", "family": "amorphous oxide semiconductors", "design": {"base": "In", "second": "Al", "second_percent": 18, "third": "Sn", "third_percent": 15, "fourth": "Si", "fourth_percent": 11}, "nominal_atomic_percent": {"Al": 6.84, "In": 21.29, "O": 61.98, "Si": 4.18, "Sn": 5.7}, "method": "One cell of this glass, which learned potentials quenched from the melt and DFT then relaxed. One cell's values scatter about the glass's. Springs kept the hot anions from pairing. So fast a quench leaves more disorder than a real glass has, and the composition may really crystallise or unmix. VASP then calculated the cells in r²SCAN+rVV10 at one k-point, without spin. A cell counts as relaxed if no force is over 0.15 eV/Å. A learned potential proposes how the ions follow a strain or a field, and directions in which it slides are pinned. That can leave one cell's modulus a fifth too high. The moduli are Voigt's averages, an upper bound. Neighbours are counted within 1.32 times the cation's usual distance to its three nearest anions, and their means are over the cations. The mean bond length averages each kind of bond's median. The formation energy is from the elements' crystals and molecules, whose runs had their own cutoff and k-meshes, with no correction. The electrons' responses are plain r²SCAN's. ε∞ is from our DFT code, by perturbation theory on a 3×3×3 mesh, with the cells as VASP had relaxed them. The ions' part of κ is VASP's, with Born charges from a finite field at one k-point. The spectrum is VASP's, of independent electrons on a 3×3×3 mesh, with the empty bands raised by HSE06's shift. Tauc's line is fitted where α is 30,000 to 200,000 per cm, and no gap is given where it ends well below the cells' lowest transitions. The index is at 633 nm, from our DFT code's ε∞, with that spectrum's dispersion.", "check_against_measurements": {"summary": "Against measurements on dense films and bulk glasses of oxides and oxynitrides, this method's mean error, and its root-mean-square error in a change, were: density 1% low and 5% (45 cases); Young's modulus 18% low and 21% (29 cases); index 1% high and 3% (34 cases); dielectric constant κ 3% low and 37% (76 cases); Tauc gap 13% low and 23% (31 cases, and 1 with no value). Over amorphous materials of all sorts, they were 1% high and 2% for 50 bond lengths, and 1% high and 13% for 53 coordination numbers. No formation energy or thermal conductivity was compared. Those cases had ε∞ from VASP's finite field at one k-point, so the index and κ with our DFT code's ε∞ haven't been compared with measurements.", "properties": {"density": {"bar": "met", "least_change_taken_as_resolved": "12%"}, "Young's modulus": {"bar": "missed, with an error in a change of 21% (23% among films), against a bar of 11% and 64% for predicting no change", "least_change_taken_as_resolved": "26%"}, "refractive index": {"bar": "missed, with an error in a change of 4.1% among films, against a bar of 3.5% and 19% for predicting no change", "least_change_taken_as_resolved": "7%"}, "dielectric constant κ": {"bar": "missed, with an error in a change of 37% (45% among films), against a bar of 15% and 90% for predicting no change", "least_change_taken_as_resolved": "57%"}, "mean bond length": {"bar": "missed, with an error in a change of 2.7% among films, against a bar of 2% and 22% for predicting no change", "least_change_taken_as_resolved": "4%"}, "mean coordination number": {"bar": "missed, with an error in a change of 13% (15% among films), against a bar of 10% and 69% for predicting no change", "least_change_taken_as_resolved": "17%"}}}, "atoms_in_the_cell": {"Al": 7, "In": 21, "O": 60, "Si": 4, "Sn": 5}, "density_g_per_cm3": 5.729, "youngs_modulus_gpa": 120.693, "mean_coordination": 5.27, "mean_bond_length_angstrom": 2.029, "formation_energy_ev_per_atom": -2.193, "static_dielectric_constant": 12.243, "refractive_index": 1.981, "bulk_modulus_gpa": 112.956, "shear_modulus_gpa": 45.651, "electronic_dielectric_constant": 3.779, "hse06_gap_between_levels_at_gamma_ev": 2.867, "failures": [], "structure_from_the_learned_potential": {"cubic_cell_side_angstrom": 10.745, "positions_angstrom": {"Al": [[8.256, 0.738, 9.998], [0.214, 4.772, 7.796], [0.33, 2.054, 5.964], [4.479, 9.601, 7.437], [6.788, 8.253, 5.667], [3.577, 8.829, 10.239], [9.271, 9.336, 7.955]], "In": [[8.072, 1.524, 7.01], [2.506, 2.946, 4.287], [7.143, 4.72, 5.525], [6.302, 3.271, 8.978], [8.823, 10.324, 4.546], [2.87, 2.857, 10.343], [7.969, 2.167, 2.74], [8.419, 8.393, 1.254], [2.835, 0.176, 2.046], [10.603, 5.008, 0.702], [6.888, 5.599, 0.964], [0.148, 1.827, 9.16], [8.623, 6.037, 9.056], [1.78, 7.907, 7.903], [3.354, 1.756, 7.309], [9.733, 7.172, 5.786], [5.583, 0.432, 0.53], [2.074, 9.821, 4.951], [5.17, 8.569, 2.872], [6.624, 8.831, 9.145], [4.988, 3.223, 2.396]], "O": [[2.864, 9.313, 6.772], [2.621, 4.973, 10.353], [6.198, 1.013, 2.53], [10.221, 10.333, 9.443], [0.702, 8.123, 4.912], [6.925, 3.796, 2.106], [1.123, 6.346, 1.794], [3.998, 10.171, 3.818], [1.679, 9.393, 2.913], [2.976, 3.58, 6.29], [7.643, 6.693, 5.606], [6.634, 7.52, 1.896], [5.42, 4.949, 4.349], [7.923, 10.542, 8.324], [3.652, 7.728, 8.687], [10.652, 8.321, 7.47], [3.953, 1.791, 1.046], [9.646, 1.083, 3.341], [1.656, 1.628, 2.904], [0.742, 2.939, 0.216], [4.81, 0.433, 6.558], [8.536, 9.014, 6.189], [10.529, 5.176, 9.438], [8.543, 8.057, 8.975], [0.386, 3.068, 7.421], [4.887, 4.925, 0.709], [3.061, 4.128, 2.647], [7.425, 9.934, 0.146], [0.424, 3.429, 4.786], [6.944, 3.299, 7.007], [6.181, 6.859, 9.776], [9.275, 8.641, 3.208], [3.846, 6.812, 3.06], [4.42, 5.24, 7.786], [1.062, 0.263, 0.682], [4.347, 2.772, 8.869], [6.686, 9.546, 4.308], [3.679, 7.3, 0.399], [7.377, 1.241, 5.023], [5.932, 8.694, 7.149], [4.226, 9.664, 1.072], [6.682, 1.587, 10.083], [1.735, 5.671, 7.476], [3.246, 6.021, 5.483], [8.919, 2.061, 8.894], [8.893, 6.319, 0.728], [9.876, 0.812, 6.182], [4.472, 2.238, 4.205], [2.122, 1.392, 8.957], [10.23, 5.902, 4.024], [8.602, 3.744, 4.424], [1.821, 9.071, 9.904], [9.541, 5.511, 7.084], [1.874, 1.177, 5.685], [10.504, 8.677, 0.837], [7.499, 4.568, 9.91], [4.689, 9.933, 9.255], [9.04, 1.42, 0.79], [5.265, 7.598, 4.876], [10.176, 3.747, 2.372]], "Si": [[0.5, 9.719, 10.59], [3.14, 5.102, 6.811], [10.044, 4.302, 3.938], [4.489, 6.255, 4.474]], "Sn": [[5.539, 0.572, 4.557], [0.029, 1.718, 1.757], [4.352, 6.048, 9.621], [0.375, 7.872, 2.918], [3.063, 5.768, 1.519]]}}, "structure_relaxed_by_dft": {"cubic_cell_side_angstrom": 10.733, "positions_angstrom": {"Al": [[8.237, 0.742, 9.986], [0.219, 4.765, 7.789], [0.327, 2.044, 5.968], [4.476, 9.593, 7.423], [6.779, 8.243, 5.662], [3.574, 8.821, 10.226], [9.268, 9.324, 7.957]], "In": [[8.046, 1.51, 7.003], [2.502, 2.945, 4.285], [7.13, 4.723, 5.526], [6.289, 3.281, 8.97], [8.824, 10.301, 4.544], [2.865, 2.854, 10.346], [7.965, 2.175, 2.775], [8.409, 8.383, 1.246], [2.826, 0.177, 2.043], [10.594, 5.007, 0.699], [6.891, 5.589, 0.962], [0.139, 1.824, 9.155], [8.611, 6.029, 9.037], [1.779, 7.894, 7.885], [3.35, 1.74, 7.317], [9.722, 7.163, 5.783], [5.584, 0.441, 0.544], [2.064, 9.822, 4.944], [5.164, 8.566, 2.86], [6.62, 8.825, 9.138], [4.986, 3.241, 2.405]], "O": [[2.86, 9.308, 6.763], [2.611, 4.977, 10.337], [6.205, 1.007, 2.531], [10.211, 10.314, 9.42], [0.694, 8.135, 4.911], [6.93, 3.803, 2.12], [1.123, 6.337, 1.799], [3.993, 10.159, 3.816], [1.689, 9.365, 2.899], [2.986, 3.563, 6.286], [7.639, 6.688, 5.587], [6.623, 7.512, 1.886], [5.408, 4.94, 4.332], [7.913, 10.524, 8.319], [3.646, 7.713, 8.68], [10.636, 8.295, 7.468], [3.954, 1.799, 1.06], [9.644, 1.067, 3.333], [1.648, 1.629, 2.903], [0.737, 2.948, 0.216], [4.814, 0.434, 6.547], [8.524, 9.002, 6.192], [10.524, 5.189, 9.424], [8.541, 8.048, 8.987], [0.391, 3.061, 7.422], [4.886, 4.901, 0.698], [3.049, 4.136, 2.651], [7.413, 9.931, 0.152], [0.421, 3.419, 4.789], [6.93, 3.296, 6.996], [6.185, 6.842, 9.751], [9.265, 8.637, 3.202], [3.841, 6.814, 3.047], [4.443, 5.259, 7.748], [1.051, 0.267, 0.681], [4.325, 2.804, 8.858], [6.681, 9.532, 4.309], [3.699, 7.296, 0.403], [7.375, 1.245, 5.007], [5.928, 8.681, 7.144], [4.218, 9.659, 1.063], [6.655, 1.577, 10.043], [1.744, 5.652, 7.475], [3.224, 6.003, 5.459], [8.902, 2.059, 8.875], [8.891, 6.311, 0.74], [9.863, 0.799, 6.183], [4.466, 2.234, 4.196], [2.115, 1.376, 8.959], [10.223, 5.9, 4.02], [8.59, 3.739, 4.429], [1.819, 9.056, 9.893], [9.529, 5.488, 7.063], [1.871, 1.172, 5.684], [10.49, 8.663, 0.833], [7.51, 4.552, 9.907], [4.678, 9.925, 9.235], [9.024, 1.418, 0.781], [5.256, 7.589, 4.876], [10.163, 3.743, 2.375]], "Si": [[0.497, 9.707, 10.574], [3.145, 5.09, 6.795], [10.035, 4.297, 3.94], [4.477, 6.252, 4.462]], "Sn": [[5.535, 0.571, 4.549], [0.024, 1.727, 1.75], [4.352, 6.037, 9.603], [0.373, 7.86, 2.916], [3.058, 5.766, 1.508]]}}, "run_times": ["r²SCAN response to a field in our DFT code, 4 runs (97 to 100 atoms): 27 to 31 s each on one H100."]}